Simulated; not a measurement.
{"formula": "Ti3Pt", "space_group": "Pm-3n", "property": "orbital make-up of the electronic states", "method": {"name": "r²SCAN, with Löwdin's projections of the states", "program": "our DFT code", "known_error": "In our tests on 61 crystals, our DFT code and VASP agreed within 0.05 eV on a centre and 1 point on a share nine times in ten, but another choice of orbitals often changes a share by 10 to 60% of itself, and typically moves a centre by 0.1 eV, or by 0.3 for an early metal's d and 0.7 for a metal's p."}, "notes": ["Our DFT code projects the states on free atoms' orbitals, made orthogonal by Löwdin's method, and our own script averages over energy, so counts and shares are approximate.", "A shell's centre is the mean energy of the middle 80% of its filled states, over all its element's atoms, and its marks are the means around their 10% and 90% points. Its count includes its share of the bonds, so a formally empty shell has one too.", "Energies are from the Fermi level, and states are counted down to −12 eV, or −17 for Ti 3d. A shell may have gaps between its marks, so its centre is a mean and needn't be a level. Weight in a distant band can pull a mark far out, and the centre too.", "Densities of states are of both spins, and are converged to about 5%, except beside narrow peaks and in dips. Those at the Fermi level are averaged over about 0.1 eV, so beside a steep edge they take in its tail.", "The rest of the states lies in shells that aren't named, such as most elements' outer s, or in no orbital, as between the atoms. Most metals' empty p shells aren't projected on, so their neighbours' counts and shares take in part of that weight.", "These states are calculated without spin–orbit coupling, which would split Pt 5d."], "caution": "The crystal's structure or ground state is in some doubt; see the notes after the results.", "structure": {"cell": {"a": 5.034}, "sites": [["Ti", "6c", 0.25, 0, 0.5], ["Pt", "2a", 0, 0, 0]], "relaxed_in": "r²SCAN", "starting_structure": "a measured one from the Crystallography Open Database"}, "values": {"filled_shells": {"Ti 3d": {"electrons_per_atom": 2.9, "centre_eV": -1.46, "lower_mark_eV": -4.4, "upper_mark_eV": -0.3}, "Pt 5d": {"electrons_per_atom": 8.8, "centre_eV": -4.16, "lower_mark_eV": -4.7, "upper_mark_eV": -3.0}}, "states_at_the_fermi_level_per_eV_per_atom": 0.71, "mean_states_per_eV_per_atom_in_ranges_from_the_fermi_level": {"−1.5 to 0 eV": 1.29, "−0.3 to 0 eV": 0.73, "0 to 0.3 eV": 0.85, "0 to 1.5 eV": 1.07}, "shares_at_the_fermi_level_percent": {"Ti 3d": 80, "Pt 5d": 5, "the rest": 15}, "states_at_the_fermi_level_per_eV_per_atom_of_its_element": {"Ti 3d": 0.76, "Pt 5d": 0.16}}, "ground_state": {"method": "r²SCAN", "program": "our DFT code", "energy_above_hull_meV_per_atom": 0, "magnetic_order": "ferrimagnetic", "kind_of_order_is_decided_in_this_method": false}, "notes_on_the_results": {"notes": ["Within 1.5 eV of the Fermi level the density of states, per eV and atom and averaged over about 0.1 eV, is highest (1.89) at −0.85 eV. It stays above half of that from −1.28 to −0.33 eV. Within 1.5 eV of the Fermi level it is lowest (0.50) at the lower end of that range.", "The remaining notes are on the crystal's structure and ground state.", "The magnetic order is undecided, since the lowest states are too close to rank with confidence. DFT often gives a metal weak moments that the real one lacks, so this one's may not be real."]}, "run_times": {"this_property": ["Our DFT code, r²SCAN single point with density of states (8 atoms, 7×7×7 k-mesh, 13×13×13 k-mesh for the density of states, spin-polarised): 44 s on 16 vCPUs (AMD EPYC)."]}}